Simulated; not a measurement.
{"formula": "Cs5Ce2F12", "space_group": "C2/m", "property": "electric field gradients and quadrupole couplings", "method": {"name": "r²SCAN+U (U = 1 eV on Ce)", "program": "dft", "known_error": "In our tests on 74 crystals, none a known magnet or with a U, 83 quadrupole couplings lay typically 10% from the measured ones, but small ones can be far off, and in four salts with nearly degenerate d orbitals Fe's Mössbauer splittings were mostly 1.6 to 3 times too large."}, "notes": ["The gradients are for atoms at rest. Vzz is the tensor's principal value of largest size. A coupling is the size of eQVzz/h, for the isotope's tabulated quadrupole moment Q (Stone, IAEA, INDC(NDS)-0833, 2021). A site's number counts its element's sites in the structure's order.", "Spin–orbit coupling is left out, which can move the gradients at and beside Ce. In our tests it moved some heavy elements' by next to nothing, and Bi's in Bi₂Se₃ by over half.", "The gradients are those of the magnetic state, whose order, uneven filling of the orbitals or slight distortion can give a site a gradient or an asymmetry that the structure's symmetry forbids. Where it makes a site's atoms differ, the largest is given. An NQR line leaves out the hyperfine field of that order, which would split it.", "The remaining notes are on the crystal's structure and ground state.", "r²SCAN+U can choose the wrong magnetic order, or give one to a crystal that really has none."], "caution": "Some of these results are doubtful; see the notes after them.", "structure": {"cell": {"a": 14.196, "b": 8.219, "c": 7.957, "beta": 115.92}, "sites": [["Cs", "2a", 0, 0, 0], ["Cs", "4i", 0.2446, 0, 0.4603], ["Cs", "4i", 0.3538, 0, 0.9758], ["Ce", "4h", 0, 0.2492, 0.5], ["F", "4i", 0.0195, 0, 0.3632], ["F", "4i", 0.4135, 0, 0.3632], ["F", "8j", 0.0578, 0.3015, 0.2758], ["F", "8j", 0.17, 0.2005, 0.6978]], "relaxed_in": "r²SCAN+U (U = 1 eV on Ce)", "starting_structure": "a calculated one from the Alexandria database"}, "values": {"sites": {"Cs1": {"Vzz_1e21_V_per_m2": -23.3, "asymmetry": 0.9, "Vzz_axis": "towards a neighbouring F", "isotope": "133Cs", "quadrupole_coupling_size_MHz": 1.93, "highest_NQR_line_MHz": 0.378}, "Cs2": {"Vzz_1e21_V_per_m2": -17.6, "asymmetry": 0.43, "Vzz_axis": "towards a neighbouring F", "isotope": "133Cs", "quadrupole_coupling_size_MHz": 1.46, "highest_NQR_line_MHz": 0.307}, "Cs3": {"Vzz_1e21_V_per_m2": -11.6, "asymmetry": 0.2, "Vzz_axis": "at 21° to its shortest bond (to F)", "isotope": "133Cs", "quadrupole_coupling_size_MHz": 0.964, "highest_NQR_line_MHz": 0.206}, "Ce": {"Vzz_1e21_V_per_m2": null}, "F1": {"Vzz_1e21_V_per_m2": 2.68, "asymmetry": 0.4}, "F2": {"Vzz_1e21_V_per_m2": 2.76, "asymmetry": 0.54}, "F3": {"Vzz_1e21_V_per_m2": -2.43, "asymmetry": 0.82}, "F4": {"Vzz_1e21_V_per_m2": -2.47, "asymmetry": 0.76}}}, "ground_state": {"method": "r²SCAN+U", "program": "dft", "energy_above_hull_meV_per_atom": 11, "magnetic_order": "ferromagnetic", "kind_of_order_is_decided_in_this_method": false}, "notes_on_the_results": {"notes": ["In 10²¹ V/m², Vzz comes out as −3.96 (asymmetry 0.44) at Ce. That isn't given as a value, since the f shell may be partly filled, and this calculation can't be relied on for which of its orbitals are filled.", "At F1, F2, F3 and F4, a coarser mesh of k-points may change the gradient by up to a quarter, or by 0.04 × 10²¹ V/m² where it is small.", "Where the asymmetry is near 1, Vzz's sign and axis say little.", "The remaining notes are on the crystal's structure and ground state.", "The crystal's relaxation moved far from the starting structure.", "The magnetic order is undecided, since the lowest states are too close to rank with confidence.", "The electrons with a U may settle in several states, and this is the lowest that a search found in this cell.", "The crystal comes out as a metal with its U, which suits insulators: a U favours moments, and an order of charges or orbitals that would open a gap can be missed."]}, "run_times": {"this_property": ["r²SCAN+U single point with electric field gradients, 2 runs (19 atoms, spin-polarised): 49 s (216 k-points) and 88 s (448 k-points) on 16 vCPUs (AMD EPYC)."]}}